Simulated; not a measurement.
{"formula": "LaS", "space_group": "Fm-3m", "property": "the optical frequencies, with the atoms that move in each", "method": {"name": "lattice dynamics at Γ, starting from the crystal as relaxed in optB86b-vdW", "program": "VASP 6.6.1", "run_in": "optB86b-vdW", "as_run": ["VASP calculated the vibrations at Γ from displacements in optB86b-vdW, for the relaxed crystal."], "in_general": "The harmonic frequencies at the zone centre of the primitive cell are calculated in the ground state's own method and magnetic order, for a metal or an insulator. They leave out the longitudinal shift, anharmonicity and the rest of the zone, so they can't show that a crystal is stable. Against 15 or more crystals' measurements, r²SCAN's and HSE06's highest frequency was typically 2 or 3% off, more if soft. Our DFT code gives the force constants, or VASP the forces on displaced atoms, from which our own scripts take them. The scripts impose the crystal's symmetry and the acoustic sum rule, and find the modes."}, "notes": ["VASP calculated the vibrations at Γ from displacements in optB86b-vdW, for the relaxed crystal."], "values": {"lowest_optical_vibration_at_Γ_in_cm⁻¹": 265, "highest_vibration_at_Γ_without_the_longitudinal_shift_in_cm⁻¹": 265}, "structure": {"cell": {"a": 5.845}, "sites": [["La", "4a", 0, 0, 0], ["S", "4b", 0.5, 0.5, 0.5]], "relaxed_in": "optB86b-vdW", "starting_structure": "a measured one from the Crystallography Open Database"}, "notes_on_the_results": {"notes": ["Optical vibrations at Γ in cm⁻¹: 265 (×3). Its kinetic energy is 81% S and 19% La.", "Each element's frequency in cm⁻¹, if one of its atoms moved in every primitive cell, all in step, with the other atoms held, as a root mean square over sites and directions: La 115 and S 239. The root mean square of all the frequencies at Γ, with the three acoustic ones as zero, is 187 cm⁻¹."]}, "run_times": {"this_calculation": ["VASP, optB86b-vdW forces in one displaced cell for Γ phonons, 2 runs (2 atoms, 16×16×16 k-mesh): 83 to 90 s each on 16 vCPUs (Intel Xeon)."]}}